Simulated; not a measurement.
{"formula": "Ba3Dy2O5Cl2", "space_group": "I4/mmm", "property": "lattice thermal conductivity", "of": {"temperature_K": 300}, "method": {"name": "harmonic phonons by finite displacements in r²SCAN", "program": "Our DFT code for the forces and phonopy 4.13 for the interpolation, with our own scripts for the force constants and sums", "known_error": "In our tests of r²SCAN, 11 of 136 crystals with a measured structure had an imaginary mode, and in 7 crystals whose lowest mode was at 20i to 73i cm⁻¹, VASP's lay within 9 cm⁻¹ of it."}, "notes": ["Wavevectors q are in the reciprocal axes of the conventional cell.", "Our tests of these vibrations against measurement had no crystal with a partly filled 4f shell in the core.", "The remaining notes are on the crystal's structure and ground state.", "Dy is calculated as trivalent, with its 4f electrons held in the core, so their moment and levels are left out. Its PAW file is pslibrary's, regenerated with an added f projector that was set by agreement with VASP.", "The gap in r²SCAN is usually too narrow, but the 4f levels that are left out, above all Pr's and Tb's, can really lie inside a wide gap, and make the real one narrower still."], "values": {"conductivity_W_per_m_K": null}, "structure": {"cell": {"a": 4.423, "c": 24.914}, "sites": [["Ba", "2a", 0, 0, 0], ["Ba", "4e", 0, 0, 0.1617], ["Dy", "4e", 0, 0, 0.4146], ["O", "2b", 0, 0, 0.5], ["O", "8g", 0, 0.5, 0.0968], ["Cl", "4e", 0, 0, 0.2948]], "relaxed_in": "r²SCAN", "starting_structure": "a calculated one from the Open Quantum Materials Database"}, "ground_state": {"method": "r²SCAN", "program": "our DFT code", "energy_above_hull_meV_per_atom": 0, "magnetic_order_without_4f_moments": "none"}, "notes_on_the_results": {"notes": ["No conductivity was calculated, since the Boltzmann equation needs every phonon to be real.", "There are imaginary modes at 4 of the 4 wavevectors that were calculated. The lowest calculated mode is 93i cm⁻¹ at q = (1/2, 1/2, 0). It has 80% of its kinetic energy on O and 15% on Ba. O moves furthest. So the crystal would distort at 0 K, unless zero-point motion prevents it. Heat can make such a structure stable, which harmonic phonons can't show."]}, "run_times": {"this_property": ["Our DFT code, r²SCAN single point, 13 runs (12 atoms, 72 k-points): 11 to 30 s each on 4 vCPUs (AMD EPYC), summing to 5.4 min.", "Our DFT code, r²SCAN single point, 25 runs (24 atoms, 36 k-points): 15 to 22 s each on 16 vCPUs, summing to 7.4 min.", "Our DFT code, r²SCAN DFPT permittivity and Born charges with their ground state (12 atoms, 49 k-points, 128-point k-mesh for the field's response in a reduced basis, 320-point k-mesh for the sum of the electric susceptibility): 78 s on 16 vCPUs (AMD EPYC).", "phonopy, phonon spectrum and thermal properties from given force constants (12 atoms): 6 s on 4 vCPUs (Intel Xeon).", "phonopy, phonon density of states from given force constants (12 atoms): 3 s on 4 vCPUs (Intel Xeon).", "Together these used 2.7 vCPU-hours."]}}